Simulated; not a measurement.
{"material": "amorphous Be₀.₉Ti₀.₁O₁.₁ on Si", "family": "amorphous insulators on silicon, germanium and other cubic channels", "design": {"channel": "Si", "host": "Be", "guest": "Ti", "share": 0.1, "nitrogen": 0}, "what": "one cell of amorphous Be₀.₉Ti₀.₁O₁.₁", "formula": "Be61Ti7O75", "method": "Quenched from the melt with the learned potential PET-MAD, which also gave the vibrations, and relaxed with its cell in r²SCAN (our DFT code). The gap with vibrations is from one snapshot, so its difference from the gap at rest is noisy. A gap is at Γ. It passes over one filled level for every 20 anions, and up to as many empty ones that are spread over fewer than ten atoms. The optical permittivity is from r²SCAN in VASP.", "check_against_measurements": {"summary": "This method failed its check, against internal photoemission from one group on 12 channels and photoemission from seven groups on silicon. Between channels, a change in the insulator's conduction edge over the channel's valence edge was 0.68 eV off (root mean square), where 0.5 was allowed and predicting no change gives 0.70. A change of insulator was 0.69 eV off for electrons, against 0.64, and 0.87 for holes, against 0.92. Without silica, both were about twice as far off as predicting no change. Against internal photoemission, the conduction edges of insulators other than silica lay 0.5 eV too low on silicon, on average, and 0.5 eV too high on germanium. Barriers for holes were 0.7 eV too high on average, and Al₂O₃'s and HfO₂'s on silicon 0.9 to 2.3 eV too high. Nine of the alloy channels weren't compared, SiGe among them. The channel's gap, which the barrier for electrons subtracts, is unchecked, as are the density, the permittivity and the bonds.", "properties": {}}, "caveats": ["By our own rule, a cell is partly crystallised if its cations' strongest Bragg peak is over half a perfect crystal's. Glassy ones have 0.15 to 0.4 of it, and some lie between.", "The hybrid's gaps of these glasses can miss those of real films by about 2 eV either way. Silica's is 9.9 eV against a measured 8.9 (Afanas'ev and Stesmans, 2000)."], "quench_ps": 15.0, "partly_crystallised": false, "density_g_cm3": 2.579, "optical_permittivity_zz": 3.04, "gap_ev": {"r2scan": 3.42, "hse06": 4.749, "dielectric_dependent_pbe0": 6.36, "dielectric_dependent_pbe0_with_vibrations": 6.084}, "cations": {"Be": {"anions_around": 3.525, "median_bond_angstrom": 1.601}, "Ti": {"anions_around": 5.143, "median_bond_angstrom": 1.9}}, "largest_force_left_ev_angstrom": 0.034, "structure_from_learned_potential": {"lattice_angstrom": [[11.044, 0.0, 0.0], [0.0, 11.044, 0.0], [0.0, 0.0, 11.044]], "sites_fractional": [["O", 0.0689, 0.5351, 0.5578], ["O", 0.1579, 0.3881, 0.6854], ["O", 0.0794, 0.9387, 0.6708], ["Be", 0.5875, 0.0399, 0.5219], ["O", 0.0, 0.0368, 0.2262], ["O", 0.0838, 0.8417, 0.1449], ["Be", 0.7612, 0.9112, 0.4545], ["O", 0.047, 0.0284, 0.9003], ["O", 0.618, 0.7136, 0.6304], ["Be", 0.552, 0.7304, 0.7698], ["O", 0.8234, 0.0537, 0.9901], ["O", 0.1792, 0.6137, 0.1557], ["O", 0.2639, 0.0162, 0.1842], ["Be", 0.0116, 0.9905, 0.3866], ["O", 0.2099, 0.6751, 0.3914], ["O", 0.0403, 0.7531, 0.5139], ["Be", 0.9945, 0.7426, 0.8589], ["Be", 0.6532, 0.0766, 0.3116], ["Be", 0.1006, 0.5851, 0.429], ["O", 0.3378, 0.2247, 0.6789], ["O", 0.89, 0.9047, 0.3797], ["Be", 0.1369, 0.7915, 0.4246], ["Be", 0.0271, 0.5666, 0.2055], ["Be", 0.7958, 0.0175, 0.6769], ["Be", 0.2995, 0.4152, 0.4495], ["O", 0.985, 0.4719, 0.1046], ["O", 0.2774, 0.459, 0.3132], ["O", 0.4029, 0.7453, 0.5407], ["Be", 0.5794, 0.952, 0.7351], ["Be", 0.3784, 0.1572, 0.5671], ["Be", 0.1874, 0.753, 0.1136], ["O", 0.6712, 0.6264, 0.2799], ["Be", 0.2809, 0.3638, 0.9422], ["O", 0.1041, 0.1687, 0.7081], ["Be", 0.1392, 0.9536, 0.2217], ["Be", 0.8385, 0.3867, 0.5674], ["Ti", 0.6836, 0.6484, 0.4485], ["Be", 0.3567, 0.6503, 0.6401], ["O", 0.5453, 0.9384, 0.6028], ["Be", 0.6966, 0.5024, 0.9534], ["Be", 0.8572, 0.4279, 0.0766], ["O", 0.1423, 0.4168, 0.9742], ["O", 0.8263, 0.6433, 0.544], ["Be", 0.8196, 0.3388, 0.8407], ["O", 0.478, 0.2314, 0.8781], ["O", 0.3138, 0.8084, 0.0789], ["Be", 0.3776, 0.1476, 0.928], ["Be", 0.0791, 0.3878, 0.5663], ["Be", 0.5301, 0.2596, 0.4724], ["O", 0.1269, 0.809, 0.8597], ["Ti", 0.7434, 0.783, 0.9807], ["O", 0.4812, 0.617, 0.0835], ["O", 0.909, 0.2446, 0.3216], ["O", 0.6301, 0.9102, 0.0172], ["Be", 0.6528, 0.4229, 0.7202], ["O", 0.126, 0.9104, 0.3589], ["Be", 0.2082, 0.2629, 0.6984], ["Be", 0.2304, 0.5255, 0.0445], ["O", 0.7958, 0.4238, 0.4363], ["O", 0.2453, 0.217, 0.9222], ["O", 0.0457, 0.5036, 0.3302], ["Be", 0.3278, 0.5705, 0.8246], ["O", 0.6136, 0.2925, 0.3679], ["Ti", 0.9344, 0.8334, 0.2319], ["Ti", 0.0739, 0.1934, 0.8996], ["Be", 0.1693, 0.6749, 0.8582], ["Be", 0.2904, 0.3562, 0.198], ["Be", 0.377, 0.6916, 0.0343], ["Be", 0.3271, 0.9466, 0.0752], ["O", 0.7799, 0.3876, 0.6907], ["O", 0.7988, 0.8934, 0.6063], ["O", 0.7392, 0.0909, 0.1967], ["Be", 0.1724, 0.1835, 0.4557], ["Be", 0.027, 0.8195, 0.6334], ["Be", 0.3564, 0.6937, 0.4229], ["Be", 0.924, 0.9694, 0.9414], ["Be", 0.5187, 0.6058, 0.2284], ["O", 0.9129, 0.6683, 0.2254], ["Be", 0.9625, 0.226, 0.691], ["Be", 0.6593, 0.4133, 0.4223], ["O", 0.4046, 0.0181, 0.9817], ["O", 0.1533, 0.316, 0.2047], ["O", 0.6962, 0.0259, 0.7759], ["Be", 0.4723, 0.4722, 0.0846], ["O", 0.5129, 0.0494, 0.2937], ["O", 0.7391, 0.6308, 0.0497], ["O", 0.0476, 0.1078, 0.4701], ["O", 0.5839, 0.5152, 0.4852], ["O", 0.6256, 0.4971, 0.8333], ["O", 0.1662, 0.3265, 0.456], ["Be", 0.5108, 0.9299, 0.9412], ["O", 0.515, 0.1522, 0.5471], ["O", 0.5092, 0.8631, 0.8191], ["Be", 0.742, 0.1107, 0.8805], ["O", 0.328, 0.517, 0.559], ["Be", 0.1413, 0.3966, 0.3203], ["Be", 0.0362, 0.0641, 0.6287], ["O", 0.4476, 0.6285, 0.7594], ["Be", 0.4819, 0.3463, 0.3116], ["Be", 0.4645, 0.455, 0.5524], ["O", 0.3354, 0.4208, 0.0731], ["O", 0.6987, 0.0388, 0.4381], ["O", 0.2307, 0.626, 0.7297], ["Be", 0.4934, 0.495, 0.7873], ["O", 0.8287, 0.4419, 0.9428], ["O", 0.4252, 0.3498, 0.4542], ["O", 0.0405, 0.6182, 0.9032], ["O", 0.4089, 0.6548, 0.3029], ["O", 0.2965, 0.1205, 0.4504], ["Be", 0.6418, 0.4004, 0.1613], ["Be", 0.8378, 0.367, 0.3156], ["O", 0.7792, 0.3914, 0.1881], ["Be", 0.7741, 0.6396, 0.1883], ["O", 0.9946, 0.2313, 0.0545], ["O", 0.5967, 0.3992, 0.0288], ["O", 0.7161, 0.2452, 0.8841], ["O", 0.3899, 0.2562, 0.2403], ["Be", 0.9576, 0.2165, 0.4522], ["O", 0.5268, 0.4518, 0.2268], ["O", 0.8071, 0.8655, 0.1383], ["O", 0.2817, 0.6231, 0.9485], ["Be", 0.1049, 0.9302, 0.8078], ["Be", 0.2756, 0.5985, 0.2765], ["Ti", 0.7784, 0.7471, 0.6768], ["O", 0.9496, 0.2764, 0.8233], ["O", 0.8991, 0.1025, 0.6578], ["Be", 0.0211, 0.5, 0.9619], ["O", 0.6974, 0.7322, 0.8305], ["O", 0.9514, 0.7232, 0.712], ["O", 0.9564, 0.3074, 0.5625], ["Ti", 0.3654, 0.1019, 0.2909], ["Be", 0.9734, 0.6437, 0.5822], ["Be", 0.0765, 0.3512, 0.0957], ["Be", 0.5352, 0.8092, 0.5489], ["Be", 0.4254, 0.3058, 0.7604], ["Be", 0.7331, 0.9888, 0.0909], ["O", 0.3647, 0.4292, 0.836], ["O", 0.6487, 0.8064, 0.4348], ["O", 0.519, 0.3946, 0.6752], ["Ti", 0.8998, 0.1517, 0.1765], ["Be", 0.5938, 0.2921, 0.93], ["O", 0.8939, 0.8343, 0.9173], ["Be", 0.1964, 0.5172, 0.6468]]}, "structure_after_r2scan": {"lattice_angstrom": [[10.858, -0.227, -0.028], [-0.227, 11.183, -0.024], [-0.028, -0.024, 11.06]], "sites_fractional": [["O", 0.0625, 0.5333, 0.5563], ["O", 0.1553, 0.3877, 0.6812], ["O", 0.0823, 0.9402, 0.6751], ["Be", 0.5872, 0.0469, 0.5217], ["O", 0.0051, 0.0343, 0.2231], ["O", 0.0865, 0.8398, 0.1419], ["Be", 0.7582, 0.915, 0.4545], ["O", 0.0502, 0.0256, 0.9023], ["O", 0.616, 0.7204, 0.6275], ["Be", 0.5497, 0.7352, 0.7684], ["O", 0.824, 0.0465, 0.9905], ["O", 0.1816, 0.6146, 0.1545], ["O", 0.266, 0.0164, 0.1802], ["Be", 0.0119, 0.9865, 0.3899], ["O", 0.2072, 0.6735, 0.389], ["O", 0.0447, 0.754, 0.5182], ["Be", 0.9952, 0.7406, 0.8609], ["Be", 0.6548, 0.0705, 0.3112], ["Be", 0.0985, 0.579, 0.4275], ["O", 0.3366, 0.2285, 0.6761], ["O", 0.8869, 0.9034, 0.38], ["Be", 0.1384, 0.7894, 0.4236], ["Be", 0.0304, 0.565, 0.2049], ["Be", 0.7915, 0.0151, 0.6808], ["Be", 0.298, 0.4158, 0.4475], ["O", 0.9868, 0.4702, 0.1062], ["O", 0.2782, 0.4598, 0.3115], ["O", 0.3999, 0.7471, 0.5424], ["Be", 0.5722, 0.955, 0.7339], ["Be", 0.3776, 0.1629, 0.5644], ["Be", 0.1901, 0.753, 0.1127], ["O", 0.675, 0.6334, 0.2805], ["Be", 0.2795, 0.3653, 0.9425], ["O", 0.1039, 0.169, 0.7117], ["Be", 0.1395, 0.9534, 0.2188], ["Be", 0.839, 0.3791, 0.5701], ["Ti", 0.6785, 0.6589, 0.4491], ["Be", 0.3574, 0.6492, 0.6396], ["O", 0.5426, 0.9445, 0.6006], ["Be", 0.7052, 0.5033, 0.9543], ["Be", 0.8583, 0.4203, 0.08], ["O", 0.1377, 0.4157, 0.9696], ["O", 0.8223, 0.6496, 0.5421], ["Be", 0.8216, 0.3341, 0.8428], ["O", 0.4773, 0.2357, 0.8765], ["O", 0.3204, 0.8097, 0.0789], ["Be", 0.3774, 0.1484, 0.927], ["Be", 0.0753, 0.3849, 0.5628], ["Be", 0.5304, 0.2646, 0.4696], ["O", 0.1316, 0.8084, 0.8585], ["Ti", 0.7404, 0.7786, 0.9838], ["O", 0.4852, 0.621, 0.0841], ["O", 0.9066, 0.2393, 0.3227], ["O", 0.6253, 0.9013, 0.019], ["Be", 0.6568, 0.4251, 0.7215], ["O", 0.1222, 0.9054, 0.3552], ["Be", 0.207, 0.2667, 0.6966], ["Be", 0.2278, 0.5262, 0.0408], ["O", 0.8019, 0.4199, 0.4408], ["O", 0.2457, 0.2179, 0.9258], ["O", 0.0441, 0.4978, 0.3279], ["Be", 0.3283, 0.5694, 0.8241], ["O", 0.6121, 0.3023, 0.3651], ["Ti", 0.9383, 0.8313, 0.2336], ["Ti", 0.073, 0.1911, 0.9004], ["Be", 0.1699, 0.6747, 0.8575], ["Be", 0.2898, 0.3586, 0.1955], ["Be", 0.3811, 0.6936, 0.0349], ["Be", 0.3309, 0.9473, 0.0743], ["O", 0.7816, 0.3818, 0.6945], ["O", 0.7971, 0.8933, 0.6097], ["O", 0.7395, 0.0805, 0.1966], ["Be", 0.1696, 0.1855, 0.4528], ["Be", 0.0347, 0.818, 0.6378], ["Be", 0.3555, 0.6915, 0.4246], ["Be", 0.925, 0.965, 0.9437], ["Be", 0.5216, 0.6102, 0.2289], ["O", 0.9197, 0.6672, 0.2265], ["Be", 0.962, 0.222, 0.6922], ["Be", 0.6641, 0.4208, 0.4225], ["O", 0.406, 0.0197, 0.9775], ["O", 0.1502, 0.3153, 0.2013], ["O", 0.6918, 0.028, 0.7787], ["Be", 0.4742, 0.4773, 0.0836], ["O", 0.5113, 0.054, 0.2947], ["O", 0.7444, 0.6256, 0.0483], ["O", 0.0452, 0.105, 0.4694], ["O", 0.5864, 0.5181, 0.4844], ["O", 0.6335, 0.5002, 0.8337], ["O", 0.1624, 0.3264, 0.4527], ["Be", 0.5081, 0.9274, 0.9389], ["O", 0.5166, 0.158, 0.5446], ["O", 0.5033, 0.8629, 0.8158], ["Be", 0.7424, 0.1091, 0.8857], ["O", 0.3281, 0.5189, 0.5559], ["Be", 0.1383, 0.3943, 0.3167], ["Be", 0.0358, 0.0614, 0.6348], ["O", 0.4506, 0.6269, 0.7585], ["Be", 0.4806, 0.3529, 0.3119], ["Be", 0.4655, 0.4566, 0.5526], ["O", 0.3341, 0.4248, 0.0719], ["O", 0.7016, 0.043, 0.4395], ["O", 0.2299, 0.6237, 0.7294], ["Be", 0.498, 0.498, 0.7874], ["O", 0.8397, 0.4408, 0.9429], ["O", 0.4231, 0.351, 0.4549], ["O", 0.0381, 0.6178, 0.9051], ["O", 0.4127, 0.6566, 0.3059], ["O", 0.2942, 0.1251, 0.4467], ["Be", 0.6406, 0.4019, 0.1635], ["Be", 0.8397, 0.3623, 0.3192], ["O", 0.7787, 0.3908, 0.1921], ["Be", 0.7793, 0.6371, 0.1878], ["O", 0.9885, 0.2304, 0.0532], ["O", 0.5988, 0.4018, 0.0296], ["O", 0.7177, 0.2416, 0.8966], ["O", 0.3886, 0.2606, 0.2377], ["Be", 0.9512, 0.2077, 0.4537], ["O", 0.5271, 0.4574, 0.2261], ["O", 0.8084, 0.8594, 0.1378], ["O", 0.2838, 0.6243, 0.9469], ["Be", 0.1103, 0.93, 0.8117], ["Be", 0.2768, 0.598, 0.2751], ["Ti", 0.7783, 0.7499, 0.6805], ["O", 0.9478, 0.2702, 0.8239], ["O", 0.8983, 0.0979, 0.6592], ["Be", 0.0068, 0.4972, 0.9575], ["O", 0.6915, 0.7347, 0.8314], ["O", 0.9519, 0.7216, 0.7129], ["O", 0.9531, 0.2987, 0.5635], ["Ti", 0.3644, 0.1074, 0.2888], ["Be", 0.9714, 0.6446, 0.5816], ["Be", 0.0741, 0.3528, 0.0922], ["Be", 0.5333, 0.816, 0.5466], ["Be", 0.4253, 0.3093, 0.7607], ["Be", 0.7327, 0.9803, 0.0914], ["O", 0.3644, 0.4304, 0.8363], ["O", 0.6411, 0.8142, 0.4324], ["O", 0.5199, 0.3994, 0.6755], ["Ti", 0.9031, 0.1461, 0.1775], ["Be", 0.595, 0.2916, 0.935], ["O", 0.8943, 0.8306, 0.9177], ["Be", 0.1928, 0.517, 0.6453]]}, "run_times": ["r²SCAN and HSE06 on the channel's crystal in our DFT code (8 atoms): 26 s on 16 vCPUs (Intel Xeon).", "melt, quench and vibrations of the glass with PET-MAD, 6 runs (143 atoms): 4,485 to 5,767 s each on 4 vCPUs (AMD EPYC).", "r²SCAN relaxation of the glass in our DFT code, 6 runs (143 atoms): 129 to 551 s each on 16 vCPUs (AMD EPYC, Intel Xeon).", "levels of the glass in our DFT code, once with HSE06 and twice with dielectric-dependent PBE0, 6 runs (143 atoms): 207 to 788 s each on 16 vCPUs (AMD EPYC, Intel Xeon).", "melt and quench of the insulator on the channel with PET-MAD, 10 runs (261 atoms): 713 to 2,781 s each on 16 vCPUs (AMD EPYC, Intel Xeon).", "r²SCAN relaxation of the stack in our DFT code, 10 runs (261 atoms): 76 to 174 s each on 16 vCPUs (AMD EPYC, Intel Xeon)."]}